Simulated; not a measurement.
{"formula": "Mn2CoSb", "space_group": "Imm2", "property": "shifts of the vibrations at Γ with pressure", "method": {"name": "harmonic modes at Γ, from force constants by displacements in r²SCAN, in cells with 2% less and more volume, with the shape and atoms relaxed, in the same magnetic order", "program": "The DFT code, with our own scripts for the modes and their slopes", "known_error": "In our only test on a metal, Sb, the slope was nearly twice the measured one, while in 14 insulators without moments, half of 62 measured slopes, all under 10 cm⁻¹ per GPa, were met within 0.4."}, "notes": ["A Grüneisen parameter is −d ln ν/d ln V, and a slope is that times the frequency over the bulk modulus, both at zero pressure and 0 K.", "In our tests, two codes' Grüneisen parameters differed by up to 0.15 for lines above 170 cm⁻¹, and mostly by up to 0.4 for those from 90 to 150, and none under 90 was compared. For a line near 90 cm⁻¹ that pressure softens fast, they were −5.9 and −4.4.", "In our tests on 20 non-magnetic metals in r²SCAN, 1.5 times the k-points along each axis changed the highest line's Grüneisen parameter by 3% or less in 18, and by 10 and 14% in the other two.", "The k-points can move a metal's low modes far: in our tests a denser mesh raised one by half in one metal, and made a large imaginary one real in another.", "The values leave out spin–orbit coupling.", "The remaining notes are on the crystal's structure and ground state.", "r²SCAN puts the magnetic metals Cr, Fe and Co too low in energy beside many of their compounds, so one that has been made can seem unstable, most of all where that element is among its competing phases.", "r²SCAN can give a metal moments that are too large, or that the real one lacks, and can choose the wrong order.", "r²SCAN's large moments on Mn made several metals' volumes over 5% too large in our tests."], "caution": "Some of these results are doubtful; see the notes after them.", "values": {"highest_mode_slope_cm-1_per_GPa": 7.1, "highest_mode_gruneisen_parameter": 1.98, "least_gruneisen_parameter_of_modes_from_50_cm-1": null, "modes": [{"frequency_cm-1": 107, "symmetry": "B1", "allowed_in": "Raman and infrared", "gruneisen_parameter": 2.7, "slope_cm-1_per_GPa": 4.3, "kinetic_energy_and_motion": "Co 78%, Sb 17%; stretches Co–Sb"}, {"frequency_cm-1": 134, "symmetry": "A1", "allowed_in": "Raman and infrared", "gruneisen_parameter": 2.6, "slope_cm-1_per_GPa": 5.3, "kinetic_energy_and_motion": "Mn 47%, Sb 43%; stretches Co–Sb"}, {"frequency_cm-1": 153, "symmetry": "B2", "allowed_in": "Raman and infrared", "gruneisen_parameter": -1.0, "slope_cm-1_per_GPa": -2.2, "kinetic_energy_and_motion": "Co 79%; stretches Co–Sb"}, {"frequency_cm-1": 170, "symmetry": "B1", "allowed_in": "Raman and infrared", "gruneisen_parameter": 1.76, "slope_cm-1_per_GPa": 4.5, "kinetic_energy_and_motion": "Mn 84%"}, {"frequency_cm-1": 172, "symmetry": "A1", "allowed_in": "Raman and infrared", "gruneisen_parameter": null, "slope_cm-1_per_GPa": null, "kinetic_energy_and_motion": "Co 65%, Mn 35%; stretches Co–Sb"}, {"frequency_cm-1": 172, "symmetry": "B2", "allowed_in": "Raman and infrared", "gruneisen_parameter": 1.85, "slope_cm-1_per_GPa": 4.8, "kinetic_energy_and_motion": "Mn 78%, Sb 22%"}, {"frequency_cm-1": 222, "symmetry": "B1", "allowed_in": "Raman and infrared", "gruneisen_parameter": 0.87, "slope_cm-1_per_GPa": 2.9, "kinetic_energy_and_motion": "Mn 73%, Sb 26%; stretches Mn–Sb"}, {"frequency_cm-1": 224, "symmetry": "B2", "allowed_in": "Raman and infrared", "gruneisen_parameter": 1.23, "slope_cm-1_per_GPa": 4.1, "kinetic_energy_and_motion": "Mn 74%, Sb 25%; stretches Mn–Sb"}, {"frequency_cm-1": 240, "symmetry": "A1", "allowed_in": "Raman and infrared", "gruneisen_parameter": 1.98, "slope_cm-1_per_GPa": 7.1, "kinetic_energy_and_motion": "Mn 80%; stretches Mn–Sb"}], "bulk_modulus_GPa": 67, "percent_change_of_axes_for_1_percent_of_volume": {"a": 0.01, "b": 0.25, "c": 0.75}}, "structure": {"cell": {"a": 3.857, "b": 3.98, "c": 7.893}, "sites": [["Mn", "2a", 0, 0, 0], ["Mn", "2b", 0, 0.5, 0.2524], ["Co", "2a", 0, 0, 0.5149], ["Sb", "2b", 0, 0.5, 0.7556]], "relaxed_in": "r²SCAN", "starting_structure": "a calculated one from the Materials Project"}, "ground_state": {"method": "r²SCAN", "program": "dft", "energy_above_hull_meV_per_atom": 215, "magnetic_order": "antiferromagnetic"}, "notes_on_the_results": {"notes": ["The line at 172 cm⁻¹ moves too unevenly on the two sides to have a single slope. Squeezing and stretching give Grüneisen parameters of −3.34 and 0.70. Any other figure for such a line is the mean of the two sides', and counts as no value.", "If it's really a metal, free electrons largely hide the infrared lines.", "In at least one of the cells the forces are far from proportional to the displacements, so these figures are rough.", "A separate calculation of its harmonic spectrum, by frozen waves, found no imaginary mode at its own wavevectors.", "The remaining notes are on the crystal's structure and ground state.", "The crystal's relaxation began in space group F-43m with 4 atoms in the primitive cell, and didn't keep that symmetry.", "Against the structure on which the magnetic orders were first compared, the lowest one's relaxation strains the crystal by up to 23.7% and shifts atoms by up to 0.06 Å."]}, "run_times": {"this_property": ["r²SCAN relaxation in a fixed cell, 8 runs (8 atoms, 770 k-points, spin-polarised): from 27 s (2 steps) to 55 s (4 steps) on 16 vCPUs (AMD EPYC), summing to 5.1 min.", "r²SCAN finite-difference Γ-point phonons with their ground state, 3 runs (8 atoms, 770 k-points, spin-polarised): 46 to 73 min each on 16 vCPUs, summing to 2.8 h.", "Together these used 46 vCPU-hours."]}}